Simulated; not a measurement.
{"property": "binding energies and charge levels of a defect pair", "host": "wurtzite GaN", "formula": "GaN", "space_group": "P6_3mc", "defect": "Ca on a site of Ga next to Cd on a site of Ga", "symbol": "Ca_Ga–Cd_Ga", "method": "The defects' values and the gaps are calculated by DFT, and not measured. The main ones are the hybrid HSE06's, with r²SCAN's beside them where those were obtained. The program is the DFT code (and for some runs version 0.2.0), a plane-wave PAW code, at 420 eV, with one mean-value k-point in each supercell. In every functional the cell is held at r²SCAN's lattice, and the host's sites and the distances between them are r²SCAN's. At each charge r²SCAN relaxed many starts in the small cell (sites, bonds made or broken, spins and random moves), and the best of those in the main cell. HSE06 then relaxed the best few at the charges that might be stable, with further starts where a carrier might settle on one atom. Charged cells have Kumagai and Oba's correction (Phys. Rev. B 89, 195205), by our own code, with the static permittivity. Band edges are the perfect crystal's in the same functional, a hybrid's from a coarse mesh plus r²SCAN's change to a fine one, and they aren't shifted to the measured gap. As a check of the size, r²SCAN's lowest structures were relaxed again in the large cell. There is no spin–orbit coupling, dispersion term or vibrational energy. Each run's spin is collinear and fixed. Open shells with no net spin were tried only on dangling bonds in a covalent crystal, or where some moments had turned over by themselves. Holes on separate anions were mostly tried only with parallel spins, so their net spin is undecided.", "known_error": "Against 60 measured levels of pairs, most of them in Si and none a deep one in an oxide, this method's HSE06 missed by 0.09 eV on average and by at most 0.42, so close levels or spins may be in the wrong order, and 14 of the 60 came out metastable or at or beyond a band's edge. Against 18 measured binding energies HSE06 missed by 0.21 eV on average and by at most 0.74, nearly always binding too strongly. Other functionals' values weren't checked against measurements. Levels in wide-gap oxides and nitrides are probably less sure, since they move with the share of exact exchange. The large cell moved about 95% of r²SCAN's levels and bindings by 0.09 eV or less, though it tends to move a layered host's further. Searching 61 defects again, with three times the random moves, found a lower state in HSE06 for 5 of them, by 0.2 to 0.5 eV, and at 7 of 183 stable charges.", "definitions": "The two parts are nearest neighbours of their kinds of site, and an interstitial lies beside its partner or on an atom beside it. A binding energy is the separate parts' energy less the pair's, so it's positive where they attract. At a fixed charge the parts share it in the cheapest way that their counted states allow, which may leave a hole (h⁺) or an electron (e⁻) to the crystal. At a given Fermi level each has its own stable charge, and electrons come and go at that level. A neutral defect is the lowest of its neutral state and its charged ones with their carriers given to the crystal, at the band's edge or self-trapped. Each charge has the lowest sites, shape and spin that were found for it, so a level may join states on unlike sites. Levels are thermodynamic. Stable charges, structures and unlabelled values are HSE06's. A level at or just beyond an edge is of a localised state, and may lie inside the real gap, above all where HSE06's is too narrow. Another functional's values are for the same charges, from its own valence band, and may lie outside its own gap. They're left out where no such state was obtained in it, or its lowest isn't counted. A state isn't counted if a carrier has over 30% of its weight spread on the far half of the atoms, so shallow, hydrogen-like levels are missing, and such a donor or acceptor shows as charged across the gap. Nor is one in which the host breaks down at an extreme charge, by joining its anions with more holes than the parts bring or by further atoms leaving their sites, though most that have a milder charge's shape do count, as do most pairs with v_O at +2. Such states weren't searched in full. A state's energy is its cell's less the perfect cell's, with its electrons exchanged at the valence band's top and no reservoir for its atoms. Its nearest atoms are in Å from its middle. An atom's moment is the spin in its share of the cell, which can be a neighbour's dangling bond's. A small v is a vacancy.", "notes_with_values_in_HSE06_unless_they_name_another_method": ["Some of these results are doubtful; see the notes after them."], "band_gap_eV": {"HSE06": 3.2, "r2SCAN": 2.35}, "binding_energies": {"at_fixed_charge": [{"reaction": "Ca_Ga(+1) + Cd_Ga(0) → Ca_Ga–Cd_Ga(+1)", "binding_eV": {"HSE06": 0.26}}, {"reaction": "Ca_Ga(0) + Cd_Ga(0) → Ca_Ga–Cd_Ga(0)", "binding_eV": {"HSE06": 0.26, "r2SCAN": 0.19, "r2SCAN_in_the_large_cell": 0.23}}, {"reaction": "Ca_Ga(0) + Cd_Ga(-1) → Ca_Ga–Cd_Ga(-1)", "binding_eV": {"HSE06": 0.33, "r2SCAN": 0.26, "r2SCAN_in_the_large_cell": 0.27}}, {"reaction": "Ca_Ga(-1) + Cd_Ga(-1) → Ca_Ga–Cd_Ga(-2)", "binding_eV": {"HSE06": -0.5, "r2SCAN": -0.49, "r2SCAN_in_the_large_cell": -0.47}}], "by_fermi_level_in_HSE06": [{"fermi_level": "the valence band's top", "reaction": "Ca_Ga(+1) + Cd_Ga(0) → Ca_Ga–Cd_Ga(+1)", "binding_eV": {"HSE06": 0.26}}, {"fermi_level": "mid-gap", "reaction": "Ca_Ga(-1) + Cd_Ga(-1) → Ca_Ga–Cd_Ga(-2)", "binding_eV": {"HSE06": -0.5}}, {"fermi_level": "the conduction band's bottom", "reaction": "Ca_Ga(-1) + Cd_Ga(-1) → Ca_Ga–Cd_Ga(-2)", "binding_eV": {"HSE06": -0.5}}], "between_neutral_defects_in_HSE06": {"binding_eV": {"HSE06": 0.26}, "with_their_carriers_in_the_crystal": []}, "further_apart_in_r2SCAN": {"charge": -2, "about": "Some pairings beyond nearest neighbours, on the nearest pair's kinds of site, each relaxed once at its spin, with no search. A negative energy means that it's bound more strongly.", "pairings": [{"sites_apart_Å": 4.5, "energy_above_the_nearest_pair_eV": {"r2SCAN": -0.23}}, {"sites_apart_Å": 4.5, "energy_above_the_nearest_pair_eV": {"r2SCAN": -0.22}}, {"sites_apart_Å": 4.5, "energy_above_the_nearest_pair_eV": {"r2SCAN": -0.19}}]}}, "stable_charges_in_HSE06": [1, 0, -1, -2], "charge_transition_levels": [{"transition": "(+1/0)", "above_valence_band_eV": {"HSE06": 0.03, "r2SCAN": -0.17}, "below_conduction_band_in_HSE06_eV": 3.16}, {"transition": "(0/-1)", "above_valence_band_eV": {"HSE06": 0.4, "r2SCAN": 0.17, "r2SCAN_in_the_large_cell": 0.19}, "below_conduction_band_in_HSE06_eV": 2.79}, {"transition": "(-1/-2)", "above_valence_band_eV": {"HSE06": 1.31, "r2SCAN": 0.91, "r2SCAN_in_the_large_cell": 0.9}, "below_conduction_band_in_HSE06_eV": 1.88}], "parts_alone": {"Ca_Ga": {"stable_charges_in_HSE06": [1, 0, -1], "charge_transition_levels": [{"transition": "(+1/0)", "above_valence_band_eV": {"HSE06": 0.03}, "below_conduction_band_in_HSE06_eV": 3.17}, {"transition": "(0/-1)", "above_valence_band_eV": {"HSE06": 0.49, "r2SCAN": 0.16, "r2SCAN_in_the_large_cell": 0.16}, "below_conduction_band_in_HSE06_eV": 2.71}]}, "Cd_Ga": {"stable_charges_in_HSE06": [0, -1], "charge_transition_levels": [{"transition": "(0/-1)", "above_valence_band_eV": {"HSE06": 0.47, "r2SCAN": 0.24, "r2SCAN_in_the_large_cell": 0.23}, "below_conduction_band_in_HSE06_eV": 2.73}]}}, "states": [{"method": "HSE06", "charge": 2, "stable_for_fermi_levels_eV": null, "net_spin_μB": 4, "structure": "One Ca lies on a 4-fold site of Ga, with 4 N at 2.23 to 2.25 Å. One Cd lies on a 4-fold site of Ga, with 4 N at 2.13 to 2.17 Å. Those two atoms are 3.15 Å apart. Its largest moments, in μB, are 0.75 on N, 0.73 on N, 0.66 on N, 0.42 on N, 0.38 on N and 0.11 on Ca.", "energy_eV": {"HSE06": -2501.647}, "of_which_Kumagai_Oba_correction_eV": 0.83}, {"method": "HSE06", "charge": 1, "stable_for_fermi_levels_eV": [0.0, 0.03], "net_spin_μB": 1, "structure": "One Ca lies on a 4-fold site of Ga, with 4 N at 2.19 to 2.26 Å. One Cd lies on a 4-fold site of Ga, with 4 N at 2.12 to 2.19 Å. Those two atoms are 3.13 Å apart. Its largest moments, in μB, are -0.74 on N, 0.70 on N, 0.45 on N and 0.33 on N. With opposed moments it may be a broken-symmetry stand-in, in which case the true spin state and the gaps to other spins may differ.", "energy_eV": {"HSE06": -2501.971}, "of_which_Kumagai_Oba_correction_eV": 0.259, "nearest_atoms": ["Ca -0.81 0.43 1.27", "Cd 0.81 -0.43 -1.27", "N -0.95 0.60 -1.83", "N 1.14 -0.61 0.86", "N 0.88 -2.49 -1.89", "N -0.75 2.54 0.70", "N 2.66 0.57 -1.90", "N -0.74 0.46 3.50", "N -2.70 -0.64 0.63"], "next_state_found": {"method": "HSE06", "higher_by_eV": {"HSE06": 0.01}, "net_spin_μB": 3, "structure": "One Ca lies on a 4-fold site of Ga, with 4 N at 2.19 to 2.26 Å. One Cd lies on a 4-fold site of Ga, with 4 N at 2.12 to 2.19 Å. Those two atoms are 3.14 Å apart. Its largest moments, in μB, are 0.75 on N, 0.70 on N, 0.43 on N and 0.34 on N."}}, {"method": "HSE06", "charge": 0, "stable_for_fermi_levels_eV": [0.03, 0.4], "net_spin_μB": 0, "structure": "One Ca lies on a 4-fold site of Ga, with 4 N at 2.19 to 2.25 Å. One Cd lies on a 4-fold site of Ga, with 4 N at 2.14 to 2.20 Å. Those two atoms are 3.15 Å apart. Its largest moments, in μB, are -0.74 on N and 0.72 on N. With opposed moments it may be a broken-symmetry stand-in, in which case the true spin state and the gaps to other spins may differ.", "energy_eV": {"HSE06": -2501.939}, "of_which_Kumagai_Oba_correction_eV": 0, "nearest_atoms": ["Ca -0.84 0.44 1.26", "Cd 0.84 -0.44 -1.26", "N 2.62 0.60 -1.86", "N 0.82 -2.50 -1.85", "N -0.98 0.60 -1.79", "N -0.77 2.56 0.72", "N 1.11 -0.60 0.92", "N -0.77 0.47 3.51", "N -2.73 -0.64 0.66"], "next_state_found": {"method": "HSE06", "higher_by_eV": {"HSE06": 0.01}, "net_spin_μB": 2, "structure": "One Cd lies on a 4-fold site of Ga, with 4 N at 2.14 to 2.20 Å. One Ca lies on a 4-fold site of Ga, with 4 N at 2.19 to 2.25 Å. Those two atoms are 3.15 Å apart. Its largest moments, in μB, are 0.75 on N and 0.72 on N."}}, {"method": "HSE06", "charge": -1, "stable_for_fermi_levels_eV": [0.4, 1.31], "net_spin_μB": 1, "structure": "One Cd lies on a 4-fold site of Ga, with 4 N at 2.15 to 2.18 Å. One Ca lies on a 4-fold site of Ga, with 4 N at 2.21 to 2.25 Å. Those two atoms are 3.12 Å apart. Its largest moments, in μB, are 0.75 on N.", "energy_eV": {"HSE06": -2501.536}, "of_which_Kumagai_Oba_correction_eV": 0.043, "nearest_atoms": ["Cd 0.78 0.44 -1.28", "Ca -0.78 -0.44 1.28", "N -1.02 -0.59 -1.84", "N 0.79 2.51 -1.89", "N 2.57 -0.58 -1.89", "N 1.13 0.64 0.86", "N -0.82 -2.57 0.68", "N -2.64 0.58 0.68", "N -0.80 -0.47 3.53"], "next_state_found": {"method": "HSE06", "higher_by_eV": {"HSE06": 0.43}, "net_spin_μB": 1, "structure": "One Ca lies on a 4-fold site of Ga, with 4 N at 2.17 to 2.27 Å. One Cd lies on a 4-fold site of Ga, with 4 N at 2.14 to 2.19 Å. Those two atoms are 3.20 Å apart. Its largest moments, in μB, are 0.77 on N."}}, {"method": "HSE06", "charge": -2, "stable_for_fermi_levels_eV": [1.31, 3.2], "net_spin_μB": 0, "structure": "One Ca lies on a 4-fold site of Ga, with 4 N at 2.19 to 2.23 Å. One Cd lies on a 4-fold site of Ga, with 4 N at 2.14 to 2.20 Å. Those two atoms are 3.22 Å apart.", "energy_eV": {"HSE06": -2500.223}, "of_which_Kumagai_Oba_correction_eV": 0.443, "nearest_atoms": ["Ca -0.79 0.45 -1.33", "Cd 0.79 -0.45 1.33", "N -1.01 0.58 0.84", "N 2.58 0.58 0.62", "N 0.78 -2.52 0.61", "N 0.78 -0.45 3.53", "N -0.81 2.58 -1.98", "N -2.65 -0.59 -1.98", "N 1.06 -0.61 -1.98"], "next_state_found": {"method": "HSE06", "higher_by_eV": {"HSE06": 0.06}, "net_spin_μB": 0, "structure": "One Cd lies on a 4-fold site of Ga, with 4 N at 2.12 to 2.19 Å. One Ca lies on a 4-fold site of Ga, with 4 N at 2.16 to 2.24 Å. Those two atoms are 3.22 Å apart."}}], "search": {"charges_tried": [-4, -3, -2, -1, 0, 1, 2, 3, 4], "r2SCAN_relaxations_in_the_small_cell": 482, "r2SCAN_relaxations_in_the_main_cell": 35, "HSE06_relaxations": 33}, "host_crystal": {"lattice": "relaxed in r²SCAN", "primitive_cell_Å": ["3.1830 0.0000 0.0000", "-1.5915 2.7566 0.0000", "0.0000 0.0000 5.1833"], "atoms_Å": ["Ga 0.0000 1.8377 0.0001", "Ga 1.5915 0.9189 2.5917", "N 0.0000 1.8377 1.9530", "N 1.5915 0.9189 4.5447"], "static_permittivity_in_r2SCAN_xx_yy_zz": [9.6, 9.6, 10.6], "supercells": {"small": {"atoms": 72, "nearest_image_Å": 9.9}, "main": {"atoms": 156, "nearest_image_Å": 12.6, "matrix": [[3, -1, 1], [-2, -3, 2], [1, -2, -2]], "k_point": [0.23, 0.27, 0.25]}, "large": {"atoms": 312, "nearest_image_Å": 16.4}}}, "notes_on_the_results": {"notes_with_values_in_HSE06_unless_they_name_another_method": ["Ca_Ga–Cd_Ga(+1) has another spin within 0.1 eV, so its spin is undecided.", "Ca_Ga–Cd_Ga(0) has another spin within 0.1 eV, so its spin is undecided.", "Ca_Ga–Cd_Ga(+4) has a state in which atoms of the host have joined or left their sites to take the further holes, which isn't counted. It would lie under the less positive charges for a Fermi level below 0.05 eV."]}, "run_times": ["search of many r²SCAN relaxations, four at a time, in the small cell, 13 runs (72 atoms): 500 to 1,941 s each on 16 vCPUs (AMD EPYC).", "r²SCAN relaxation, in the main cell, 40 runs: 49 to 448 s each on 8 vCPUs (AMD EPYC, Intel Xeon).", "HSE06 band edges, in the primitive cell (4 atoms): 11 s on 32 vCPUs (AMD EPYC).", "r²SCAN band edges, in the primitive cell, 2 runs (4 atoms): 6 to 9 s each on 32 vCPUs (AMD EPYC).", "HSE06 relaxation, in the main cell, 34 runs: 6 to 230 s each on one H100.", "r²SCAN relaxation, in the large cell: 58 s on 32 vCPUs (AMD EPYC).", "r²SCAN relaxation, in the large cell, 4 runs: 6 to 13 s each on one H100."]}